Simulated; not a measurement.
{"formula": "Cu2ZnSiS4", "space_group": "I-42m", "property": "point defect", "of": {"defect": "Si on Zn's site"}, "method": {"name": "HSE06 supercell at one k-point, with the atoms held where r²SCAN left them after a search in PBEsol, and corrected for its size", "program": "VASP 6.6.1, with our DFT code for the band gap and the permittivities, and pydefect 0.10.1 for the correction"}, "notes": ["Charges from +2 to −2 were calculated, in a supercell of 48 atoms whose images lie 9.8 Å apart. There, at one mean-value k-point, away from Γ, VASP relaxed 19 defect structures with PBEsol, and then, with r²SCAN, the best at each charge that the defect held. A relaxation stops, often at its first step in the second functional, once it is predicted to gain under 4 meV more in the first or 8 meV in the second, and that gain is counted. One that runs out of steps may have up to 50 meV left. The size correction (after Kumagai and Oba) uses a static permittivity of 8.4 to 9.4 by axis.", "Only the nearest neighbours are listed, so longer bonds may be left out.", "The remaining notes are on the crystal's structure and ground state.", "r²SCAN puts Cu's and Ag's filled d levels too high, so such a compound's gap is typically 0.6 to 1.1 eV too narrow, and can close."], "caution": "Some of these results are doubtful; see the notes after them.", "values": {"host_band_gap_eV": 2.54, "stable_charges": [2, 1, 0, -1], "transition_levels": [{"charges": "+2/+1", "above_valence_band_eV": 0.85, "below_conduction_band_eV": 1.7}, {"charges": "+1/0", "above_valence_band_eV": 1.05, "below_conduction_band_eV": 1.5}, {"charges": "0/-1", "above_valence_band_eV": 2.29, "below_conduction_band_eV": 0.26}]}, "structure": {"cell": {"a": 5.225, "c": 10.486}, "sites": [["Cu", "4d", 0, 0.5, 0.25], ["Zn", "2a", 0, 0, 0], ["Si", "2b", 0, 0, 0.5], ["S", "8i", 0.2333, 0.2333, 0.3772]], "relaxed_in": "r²SCAN", "starting_structure": "a calculated one from the Alexandria database"}, "ground_state": {"method": "r²SCAN", "program": "our DFT code", "energy_above_hull_meV_per_atom": 0, "magnetic_order": "none"}, "notes_on_the_results": {"notes": ["VASP then ran HSE06 on five of the defect's structures and on the perfect cell, with the atoms held. Those are the states that were stable in r²SCAN or might become so, and the hybrid hasn't tested any other charge. The valence-band top is the perfect cell's highest level, moved by r²SCAN's step from its k-point to the true top, and the gap of 2.5 eV is HSE06's by our DFT code.", "As the Fermi level rises through the gap, the defect's charge goes from +2 to +1, then 0, then −1. (+2/+1) lies 0.85 eV above the valence-band top and 1.70 eV below the conduction-band bottom. (+1/0) lies 1.05 eV above the valence-band top and 1.50 eV below the conduction-band bottom. (0/−1) lies 2.29 eV above the valence-band top and 0.26 eV below the conduction-band bottom.", "Counting from the valence-band top, the study from r²SCAN's energies, in the same gap, has (+2/+1) at 0.87 eV; (+1/0) at 1.14 eV; (0/−1) at 2.18 eV.", "At a charge of +2, it has 4 S at 2.21 Å, where Zn had 4 S at 2.35 Å. At a charge of +1, with one unpaired electron and 65% of the atoms' spin on one Si and two S, it has 4 S at 2.30 Å, where Zn had 4 S at 2.35 Å. At a charge of 0, it has 4 S at 2.39 to 2.53 Å, where Zn had 4 S at 2.35 Å, and lies 0.6 Å off the site. At a charge of −1, with one unpaired electron and 42% of the atoms' spin on one Si, it has 1 Cu at 2.29 Å and 2 S at 2.31 to 2.36 Å, where Zn had 4 S at 2.35 Å (of which 2 S are now 2.87 to 3.01 Å away), and lies 0.6 Å off the site, and one Cu atom has moved 1.1 Å towards the defect's site.", "The charge +1 is stable by only 0.10 eV, which is within this method's error, so it may not be stable at all. HSE06 often makes so wide a gap too narrow, by a few tenths of an eV or, in the widest, by over 2 eV, so levels may lie further from one edge or both than is given, and one just inside the true gap may be missed.", "Another form of this crystal is 4 meV per atom lower, so this one may be unstable to a distortion that this supercell can't hold."], "on_the_method": {"known_error": "This sort of defect wasn't checked systematically, but donors' levels deeper than 0.1 eV were 0.3 eV from measured ones on average, and anion vacancies' 0.5 eV."}}, "run_times": {"this_property": ["Our DFT code, r²SCAN single point (8 atoms, 75 k-points): 6 s on 4 vCPUs (AMD EPYC).", "Our DFT code, HSE06 single point with band energies (8 atoms, 75 k-points, bands at 3 k-points): 46 s on 16 vCPUs (AMD EPYC).", "Our DFT code, r²SCAN single point with band energies (8 atoms, 147 k-points, bands at 4 k-points): 6 s on 4 vCPUs (AMD EPYC).", "Our DFT code, r²SCAN DFPT Γ-point phonons, permittivity and Born charges with their ground state (8 atoms, 5×5×5 k-mesh, further k-points of its own for the field's response): 24 s on 16 vCPUs (AMD EPYC).", "pydefect, finite-size charge corrections, 22 runs: 2 to 3 s each on 4 vCPUs, summing to 45 s.", "Its runs, timed or not, include those on the perfect crystal, and the semilocal search for the defect's structures."]}}